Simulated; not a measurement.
{"property": "how strain changes a hop's barrier", "host": "zinc-blende GaSb", "formula": "GaSb", "defect": "Sn on a site of Ga paired with a vacancy of Ga", "symbol": "Sn_Ga–v_Ga", "method": "Plane-wave PAW DFT, in a supercell of 256 sites with one k-point away from Γ, Gaussian smearing of 0.01 eV and no symmetry, at 0 K and without vibrations, dispersion or spin–orbit coupling. The starts are the lowest form and the highest saddle of the lowest path for long-range travel that a search with elastic bands had found in r²SCAN, without strain and with an older build. That path keeps the vacancy within 6.0 Å of the guest. r²SCAN relaxed the atoms to 0.005 eV/Å without strain, and to 0.01 at each strain of the series. The saddle, to twice those forces, came from a minimum-mode search that tested its curvature and order once but not its ends, and was mostly followed by relaxations across that mode and our own Newton steps along it. HSE06 and PBEsol each moved the atoms again, without strain. Each method has its own lattice and elastic constants, and its cutoff's middle is 450 eV in r²SCAN, 390 eV in HSE06 and 390 eV in PBEsol. Each relaxed cell was searched for lower electronic states. A strained one starts from the unstrained structure and magnetic order, so another form may come lower under strain. Dipoles come from the stress less the perfect supercell's, averaged over the defect's own symmetry. Charged formation energies have Kumagai and Oba's correction, with r²SCAN's static permittivity and its slope in the strain. Their dipoles take the band edge's own slope, in place of the program's estimated offset. A barrier is a plain difference of energies.", "known_error": "This kind missed its check against measurements. The main methods missed five measured migration volumes, all small, by 93% of their mean size on average. Only one was in a host with a gap, germanium, where r²SCAN has the right sign but over twice the size. No saddle's anisotropy was checked. A migration volume can depend on the supercell's size, mostly in oxides and Ge. In r²SCAN a larger supercell changed 13 of 77 migration volumes by over 10% and 0.5 Å³, with a median of 19% among those. Ten of them were among the 32 in oxides, and two among the five in Ge.", "definitions": "Strain and stress are positive in tension. The conventional cell's a lies along x and its b in the plane of x and y, and tensors are listed as xx, yy, zz, yz, xz and xy. The elastic dipole is minus the formation energy's slope in the strain, with the atoms' chemical potentials fixed. The relaxation volume is that energy's slope in the pressure, where 1 Å³ is 6.24 meV/GPa. It's the crystal's change of volume at a fixed number of sites. An atom's listed neighbours are only its nearest, and may leave out bonds that are over about a tenth longer. So these volumes and the series leave out the new site that a vacancy's atom may take elsewhere, which its formation volume and enthalpy would include. A charged defect's values depend on where its electrons go, and have the Fermi level tied to the valence band's top unless they name the conduction band. Where a strain splits either edge, dipoles and slopes take its mean. The barrier is the saddle's energy over the lowest form's, which needn't lie beside it, and leaves out the defect's formation. The migration dipole is the saddle's less the mean over the lowest form's orientations, and a positive migration volume means that pressure raises the barrier. Under biaxial strain the crystal is a film on the named plane with a free face, and under uniaxial stress a bar along the named direction with free sides, both by linear elasticity. Slopes are for the printed orientation under each equivalent plane or direction. The series takes at each sign the one that lowers the energy most, as if the defect could turn, and does so for the form and the saddle separately, so it gives the easiest copy of this hop, which needn't be enough for long-range travel. The barrier's slopes hold only while a strain splits the lowest form's orientations by less than kT.", "notes": ["Another saddle on the path lay within 0.15 eV of this one, and could become the highest under strain.", "This charge needn't be the stable one at a given Fermi level."], "host_crystal": {"space_group": "F-43m", "a_b_c_Å": {"r²SCAN": [6.132, 6.132, 6.132], "HSE06": [6.141, 6.141, 6.141], "PBEsol": [6.111, 6.111, 6.111]}, "volume_per_atom_Å3": {"r²SCAN": 28.82, "HSE06": 28.94, "PBEsol": 28.53}, "bulk_modulus_GPa": {"r²SCAN": 54, "HSE06": 54, "PBEsol": 48}, "elastic_constants_in_r²SCAN_GPa": {"C11": 87, "C12": 37, "C44": 44}, "band_gap_eV": {"r²SCAN": 0.42, "HSE06": 0.73}, "gap_under_pressure_meV_per_GPa": {"r²SCAN": 141.1, "HSE06": 153.1}}, "lowest_form": {"charge": -2, "net_spin_μB": 0, "structure_in_r²SCAN": {"point_group_within_0.04_Å": "m", "in_words": "One Sn has 4 Sb at 2.81 to 2.83 Å, and lies 0.15 Å from a site of Ga, which in the perfect crystal has 4 neighbours at a mean 2.65 Å. A site of Ga, which in the perfect crystal has 4 neighbours at a mean 2.65 Å, is empty, with 4 Sb at 2.23 to 2.35 Å from its middle. The host's other largest moves are Sb by 0.45 Å, Sb by 0.32 Å, Sb by 0.32 Å and Sb by 0.30 Å.", "nearest_atoms_Å": ["Sn -1.49 -1.49 -0.04", "Sb 0.27 0.27 -1.36", "Sb 0.15 2.85 1.39", "Sb 2.85 0.15 1.39", "Sb 2.84 2.84 -1.33", "Sb -3.18 -3.18 -1.56", "Sb -3.14 0.05 1.66", "Sb 0.05 -3.14 1.66"]}, "Bader_charges_and_volumes_in_r²SCAN": "Sn +0.34 e and 30.1 Å³; the perfect host's Ga +0.38 e and 20.9 Å³; the perfect host's Sb -0.38 e and 36.8 Å³", "elastic_dipole_eV": {"r²SCAN": [-3.5, -3.5, -3.1, -0.4, -0.4, -0.2], "HSE06": [-3.9, -3.9, -3.6, -0.4, -0.4, -0.2]}, "relaxation_volume_Å3": {"r²SCAN": -10.0, "HSE06": -11.3}, "relaxation_volume_with_the_Fermi_level_at_the_conduction_band_Å3": {"r²SCAN": -55.2, "HSE06": -60.4}}, "saddle": {"charge": -2, "net_spin_μB": 0, "structure_in_r²SCAN": {"point_group_within_0.04_Å": "1", "in_words": "One Sn has 4 Sb at 2.76 to 2.83 Å, and lies on a site of Ga, which in the perfect crystal has 4 neighbours at a mean 2.65 Å. One Ga lies between the sites, with 1 Sb at 2.58 Å and 2 Sb at 2.80 to 2.81 Å. A site of Ga, which in the perfect crystal has 4 neighbours at a mean 2.65 Å, is empty, with 1 Sb at 2.27 Å, 2 Sb at 2.44 to 2.45 Å and 1 Sb at 3.49 Å from its middle. A site of Ga, which in the perfect crystal has 4 neighbours at a mean 2.65 Å, is empty, with 2 Sb at 2.35 Å and 2 Sb at 2.62 to 2.64 Å from its middle. The host's other largest moves are Sb by 0.85 Å, Sb by 0.39 Å and Sb by 0.32 Å.", "nearest_atoms_Å": ["Sn -1.26 -2.52 1.06", "Ga 0.60 1.28 -0.19", "Sb -2.50 -0.71 -3.27", "Sb 0.96 -1.27 0.01", "Sb 3.25 -0.68 2.47", "Sb -2.48 2.06 -0.47", "Sb 0.30 2.06 -3.25", "Sb 0.26 2.20 2.44", "Sb 3.23 2.20 -0.52", "Sb -2.90 -4.09 -0.59", "Sb -2.84 -0.84 2.69", "Sb 0.40 -4.08 2.74"]}, "Bader_charges_and_volumes_in_r²SCAN": "Sn +0.35 e and 30.2 Å³; Ga +0.41 e and 20.4 Å³", "elastic_dipole_eV": {"r²SCAN": [-3.9, 1.2, -4.7, 0.1, -1.8, 0.0], "HSE06": [-4.7, 0.4, -5.4, 0.3, -1.7, 0.2]}, "relaxation_volume_Å3": {"r²SCAN": -7.5, "HSE06": -9.7}, "relaxation_volume_with_the_Fermi_level_at_the_conduction_band_Å3": {"r²SCAN": -52.7, "HSE06": -58.7}}, "hop": {"largest_moves_between_its_ends": "Ga by (3.0, 0.0, 3.0) Å", "barrier_eV": {"r²SCAN": 1.96, "HSE06": 1.99, "PBEsol": 1.68}, "migration_dipole_eV": {"r²SCAN": [-0.6, 4.5, -1.4, 0.1, -1.8, 0.0], "HSE06": [-0.9, 4.2, -1.7, 0.3, -1.7, 0.2], "PBEsol": [-0.3, 3.5, -1.1, 0.3, -2.2, 0.2]}, "migration_volume_Å3": {"r²SCAN": 2.6, "HSE06": 1.6, "PBEsol": 2.4}, "slopes_of_the_barrier": {"meV_per_%_of_biaxial_strain": {"(0 0 1)": {"r²SCAN": -51, "HSE06": -47, "PBEsol": -43}, "(0 1 0)": {"r²SCAN": 58, "HSE06": 61, "PBEsol": 47}, "(1 0 0)": {"r²SCAN": -37, "HSE06": -33, "PBEsol": -26}}, "meV_per_%_of_strain_under_uniaxial_stress": {"[1 1 0], [1 -1 0]": {"r²SCAN": -25, "HSE06": -23, "PBEsol": -21}, "[1 0 -1]": {"r²SCAN": 9, "HSE06": 12, "PBEsol": -1}, "[0 1 1]": {"r²SCAN": -19, "HSE06": -19, "PBEsol": -16}, "[0 1 -1]": {"r²SCAN": -16, "HSE06": -13, "PBEsol": -9}, "[1 0 1]": {"r²SCAN": 47, "HSE06": 48, "PBEsol": 46}}}, "classical_rates_with_an_assumed_prefactor_of_1e13_per_s": {"at_400_°C": {"log10_of_hops_per_s": {"r²SCAN": -1.6, "HSE06": -1.9, "PBEsol": 0.4}, "factor_at_1_GPa_of_pressure": {"r²SCAN": 0.76, "HSE06": 0.84, "PBEsol": 0.78}, "range_of_the_methods_in_decades": 2.3}}}, "agreement_of_the_methods": "Each of the defect's volumes and slopes has 2 to 3 methods. Of the 13 that aren't close to zero, they differ on the sign of 1 (the uniaxial slope for the barrier on [1 0 -1]), and their range is a median 17% of the largest size.", "series_in_r²SCAN": {"hydrostatic_pressure": {"volume_change_%": [-1.5, 0.0, 1.5], "pressure_GPa": [0.83, 0.0, -0.77], "lowest_form": {"mean_distance_from_Sn_to_its_4_nearest_Sb_Å": [2.815, 2.826, 2.837], "mean_distance_from_an_empty_site_of_Ga_to_its_neighbours_Å": [2.281, 2.314, 2.346]}, "saddle": {"mean_distance_from_Sn_to_its_4_nearest_Sb_Å": [2.791, 2.803, 2.815], "mean_distance_from_an_empty_site_of_Ga_to_its_neighbours_less_any_that_has_left_its_site_Å": [2.552, 2.575, 2.598]}, "barrier_eV": [1.967, 1.955, 1.941]}, "biaxial_strain_on_(0 0 1)_unless_another_is_named": {"strain_%": [-2.0, -1.0, 0.0, 1.0, 2.0], "stress_GPa": [-1.99, -0.96, 0.0, 0.89, 1.71], "volume_change_per_unit_strain": 1.15, "lowest_form": {"plane": ["(0 0 1)", "(0 0 1)", null, "(0 1 0)", "(0 1 0)"], "mean_distance_from_Sn_to_its_4_nearest_Sb_Å": [2.813, 2.82, 2.826, 2.836, 2.846], "mean_distance_from_an_empty_site_of_Ga_to_its_neighbours_Å": [2.269, 2.291, 2.314, 2.339, 2.368]}, "saddle": {"plane": ["(0 1 0)", "(0 1 0)", null, "(0 0 1)", "(0 0 1)"], "mean_distance_from_Sn_to_its_4_nearest_Sb_Å": [2.783, 2.793, 2.803, 2.814, 2.825], "mean_distance_from_an_empty_site_of_Ga_to_its_neighbours_less_any_that_has_left_its_site_Å": [2.545, 2.561, 2.575, 2.595, 2.612]}, "barrier_eV": [1.849, 1.902, 1.955, 1.886, 1.789]}, "uniaxial_stress_along_[1 1 0]_unless_another_is_named": {"strain_%": [-1.0, 0.0, 1.0], "stress_GPa": [-0.92, 0.0, 0.87], "volume_change_per_unit_strain": 0.56, "lowest_form": {"direction": ["[1 1 0]", null, "[1 0 -1]"], "mean_distance_from_Sn_to_its_4_nearest_Sb_Å": [2.824, 2.826, 2.832], "mean_distance_from_an_empty_site_of_Ga_to_its_neighbours_Å": [2.304, 2.314, 2.325]}, "saddle": {"direction": ["[1 0 1]", null, "[1 1 0]"], "mean_distance_from_Sn_to_its_4_nearest_Sb_Å": [2.798, 2.803, 2.808], "mean_distance_from_an_empty_site_of_Ga_to_its_neighbours_less_any_that_has_left_its_site_Å": [2.566, 2.575, 2.586]}, "barrier_eV": [1.912, 1.955, 1.93]}}, "run_times": ["r²SCAN relaxation and search for lower states of the perfect supercell, in the DFT code (256 atoms): 336 s on 32 vCPUs (Intel Xeon).", "r²SCAN relaxation and search for lower states, in the DFT code (255 atoms): 774 s on 32 vCPUs (AMD EPYC 9755).", "r²SCAN relaxations and searches for lower states under strain of the perfect supercell, in the DFT code, 6 runs (256 atoms): 1,083 to 1,959 s each on 32 vCPUs (AMD EPYC 9755, Intel Xeon 6975P-C).", "r²SCAN relaxations and searches for lower states under strain, in the DFT code (255 atoms): 5,133 s on 32 vCPUs (Intel Xeon 6975P-C).", "r²SCAN saddle search and search for lower states, in the DFT code (255 atoms): 3,115 s on 32 vCPUs (AMD EPYC 9755).", "r²SCAN saddle searches and searches for lower states under strain, in the DFT code (255 atoms): 7,549 s on 32 vCPUs (Intel Xeon 6975P-C).", "HSE06 relaxation and search for lower states of the perfect supercell, in the DFT code (256 atoms): 101 s on one H100.", "HSE06 relaxation and search for lower states, in the DFT code (255 atoms): 108 s on one H100.", "HSE06 saddle search and search for lower states, in the DFT code (255 atoms): 131 s on one H100.", "PBEsol relaxation and search for lower states of the perfect supercell, in the DFT code (256 atoms): 371 s on 32 vCPUs (AMD EPYC 9755).", "PBEsol relaxation and search for lower states, in the DFT code (255 atoms): 501 s on 32 vCPUs (AMD EPYC 9755).", "PBEsol saddle search and search for lower states, in the DFT code (255 atoms): 849 s on 32 vCPUs (AMD EPYC 9755)."]}